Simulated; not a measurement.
{"formula": "Cu2MgSiTe4", "space_group": "I-42m", "property": "point defect", "of": {"defect": "Cu on Mg's site"}, "method": {"name": "HSE06 supercell at one k-point, with the atoms held where r²SCAN+rVV10 left them after a search in PBEsol, and corrected for its size", "program": "VASP 6.6.1, with our DFT code for the band gap and the permittivities, and pydefect 0.10.1 for the correction", "known_error": "This sort of defect wasn't checked systematically, but donors' levels deeper than 0.1 eV were 0.3 eV from measured ones on average, and anion vacancies' 0.5 eV."}, "notes": ["Charges from +1 to −3 were calculated, in a supercell of 48 atoms whose images lie 11.3 Å apart. There, at one mean-value k-point, away from Γ, VASP relaxed 15 defect structures with PBEsol, and then, with r²SCAN+rVV10, the best at each charge that the defect held. A relaxation stops, often at its first step in the second functional, once it is predicted to gain under 4 meV more in the first or 8 meV in the second, and that gain is counted. One that runs out of steps may have up to 50 meV left. The size correction (after Kumagai and Oba) uses a static permittivity of 10.5 to 11.1 by axis.", "Where Cu has a partly filled d or f shell, its levels are less sure, since its structures and spins come from semilocal functionals, and a hybrid too can misplace such a shell.", "Only the nearest neighbours are listed, so longer bonds may be left out.", "The remaining notes are on the crystal's structure and ground state.", "r²SCAN+rVV10 puts Cu's and Ag's filled d levels too high, so such a compound's gap is typically 0.6 to 1.1 eV too narrow, and can close.", "With spin–orbit coupling a gap in r²SCAN+rVV10 is usually too narrow, so it needn't be nearer the real one than the gap without."], "caution": "Some of these results are doubtful; see the notes after them.", "structure": {"cell": {"a": 6.11, "c": 11.741}, "sites": [["Cu", "4d", 0, 0.5, 0.25], ["Mg", "2a", 0, 0, 0], ["Si", "2b", 0, 0, 0.5], ["Te", "8i", 0.232, 0.232, 0.3667]], "relaxed_in": "r²SCAN+rVV10", "starting_structure": "a calculated one, made by putting other elements into a structure from the Materials Project or the Crystallography Open Database and relaxing it with the learned potential PET-OMat"}, "values": {"host_band_gap_eV": 1.56, "stable_charges": [0, -1], "transition_levels": [{"charges": "0/-1", "above_valence_band_eV": null, "below_conduction_band_eV": null}]}, "ground_state": {"method": "r²SCAN+rVV10", "program": "our DFT code", "energy_above_hull_meV_per_atom": 25, "magnetic_order": "none"}, "notes_on_the_results": {"notes": ["VASP then ran HSE06 on two of the defect's structures and on the perfect cell, with the atoms held. Those are the states that were stable in r²SCAN or might become so, with any other spin that lay lowest in PBEsol but that neither of the two could hold, and the hybrid hasn't tested any other charge. The valence-band top is the perfect cell's highest level, moved by r²SCAN's step from its k-point to the true top, and the gap of 1.6 eV is HSE06's by our DFT code. These values leave out spin–orbit coupling, which narrows the ground state's gap by 0.15 eV.", "A carrier is widely spread in the hybrid. In so small a cell its exchange with itself and the size correction then make its level too deep, so that isn't settled. In our tests such acceptors came out 0.15 to 0.35 eV deeper than measured.", "As the Fermi level rises through the gap, the defect's charge goes from 0 to −1. (0/−1) isn't settled, and came out 0.21 eV above the valence-band top and 1.35 eV below the conduction-band bottom. No positive state was found to be stable in the gap.", "Counting from the valence-band top, the study from r²SCAN+rVV10's energies, in the same gap, has (0/−1) shallow, about 0.07 eV from the valence-band top by a hydrogen-like model.", "At a charge of −1, it has 4 Te at 2.61 Å, where Mg had 4 Te at 2.80 Å. At a charge of 0, with one unpaired electron, it has 4 Te at 2.56 to 2.59 Å, where Mg had 4 Te at 2.80 Å.", "At a charge of 0 a carrier has a wide orbital, which in so small a cell gains up to 0.10 eV too much by exchange with itself, so it may be bound that much less."]}, "run_times": {"this_property": ["Our DFT code, r²SCAN single point, 2 runs (8 atoms): 13 s (75 k-points) and 15 s (200 k-points) on 4 vCPUs (Intel Xeon).", "Our DFT code, r²SCAN single point with band energies, 3 runs (8 atoms): from 6 s (75 k-points, bands at 14 k-points) to 10 s (75 k-points, bands at 49 k-points) on 4 vCPUs, summing to 24 s.", "Our DFT code, HSE06 single point with band energies (8 atoms, 75 k-points, bands at 4 k-points): 74 s on 16 vCPUs (AMD EPYC).", "Our DFT code, r²SCAN DFPT Γ-point phonons, permittivity and Born charges with their ground state (8 atoms, 5×5×5 k-mesh, further k-points of its own for the field's response): 60 s on 16 vCPUs (AMD EPYC).", "pydefect, finite-size charge corrections, 15 runs: 1 to 3 s each on 4 vCPUs (AMD EPYC), summing to 27 s.", "Its runs, timed or not, include those on the perfect crystal, and the semilocal search for the defect's structures."]}}